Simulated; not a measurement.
{"formula": "GeO2", "space_group": "Pna2_1", "property": "Raman spectrum", "method": {"name": "harmonic modes at Γ, from force constants, Born charges and Raman tensors by perturbation theory in r²SCAN, with Placzek's formula for a powder's areas at 532 nm and 300 K, off resonance", "program": "The DFT code, with our own scripts for the modes, their symmetries and their areas", "known_error": "In our tests on 40 insulators, half of 110 measured Raman lines were met within 1.4%, and nine in ten within 7%; the line of largest area was the one that is measured strongest in 8 of 10 crystals (whose spectra we took from memory), and no efficiency was set against a measured one."}, "notes": ["Strongest means of largest area. Widths aren't calculated, and a narrow line may stand taller.", "Only a few kinds of bond are examined in naming a mode's motion, so it may also stretch others.", "Stability away from Γ wasn't calculated.", "The remaining notes are on the crystal's structure and ground state.", "The gap in r²SCAN is typically 20 to 30% too narrow, by our tests."], "values": {"lines_allowed_by_symmetry": 33, "strongest_line_cm-1": 424, "strongest_line_percent_of_area": 74, "strongest_line_efficiency_1e-9_per_cm_per_sr": 250, "total_efficiency_1e-9_per_cm_per_sr": 340, "lines": [{"frequency_cm-1": 88, "symmetry": "A2", "area_percent_of_strongest": "<1", "kinetic_energy_and_motion": "Ge 72%, O 28%"}, {"frequency_cm-1": 98, "symmetry": "A1", "area_percent_of_strongest": 12, "kinetic_energy_and_motion": "Ge 69%, O 31%"}, {"frequency_cm-1": 111, "symmetry": "A2", "area_percent_of_strongest": 8, "kinetic_energy_and_motion": "O 96%"}, {"frequency_cm-1": 135, "symmetry": "B1", "area_percent_of_strongest": "<1", "kinetic_energy_and_motion": "O 65%, Ge 35%"}, {"frequency_cm-1": 178, "symmetry": "B2", "area_percent_of_strongest": "<1", "kinetic_energy_and_motion": "O 75%, Ge 25%"}, {"frequency_cm-1": 181, "symmetry": "A2", "area_percent_of_strongest": "<1", "kinetic_energy_and_motion": "Ge 69%, O 31%"}, {"frequency_cm-1": 189, "symmetry": "A1", "area_percent_of_strongest": "<1", "kinetic_energy_and_motion": "O 97%"}, {"frequency_cm-1": 209, "symmetry": "B1", "area_percent_of_strongest": "<1", "kinetic_energy_and_motion": "O 67%, Ge 33%"}, {"frequency_cm-1": 222, "symmetry": "A1", "area_percent_of_strongest": 3, "kinetic_energy_and_motion": "O 65%, Ge 35%"}, {"frequency_cm-1": 245, "symmetry": "B2", "area_percent_of_strongest": "<1", "kinetic_energy_and_motion": "O 93%"}, {"frequency_cm-1": 265, "symmetry": "B1", "area_percent_of_strongest": "<1", "kinetic_energy_and_motion": "O 58%, Ge 42%"}, {"frequency_cm-1": 283, "symmetry": "A2", "area_percent_of_strongest": "<1", "kinetic_energy_and_motion": "O 92%"}, {"frequency_cm-1": 288, "symmetry": "A1", "area_percent_of_strongest": "<1", "kinetic_energy_and_motion": "Ge 57%, O 43%"}, {"frequency_cm-1": 290, "symmetry": "B2", "area_percent_of_strongest": "<1", "kinetic_energy_and_motion": "Ge 77%, O 23%"}, {"frequency_cm-1": 316, "symmetry": "B1", "area_percent_of_strongest": "<1", "kinetic_energy_and_motion": "O 59%, Ge 41%"}, {"frequency_cm-1": 318, "symmetry": "A2", "area_percent_of_strongest": "<1", "kinetic_energy_and_motion": "Ge 67%, O 33%"}, {"frequency_cm-1": 332, "symmetry": "B2", "area_percent_of_strongest": "<1", "kinetic_energy_and_motion": "O 59%, Ge 41%"}, {"frequency_cm-1": 424, "symmetry": "A1", "area_percent_of_strongest": 100, "kinetic_energy_and_motion": "O 98%"}, {"frequency_cm-1": 471, "symmetry": "A2", "area_percent_of_strongest": "<1", "kinetic_energy_and_motion": "O 71%, Ge 29%"}, {"frequency_cm-1": 508, "symmetry": "B1", "area_percent_of_strongest": "<1", "kinetic_energy_and_motion": "O 73%, Ge 27%"}, {"frequency_cm-1": 551, "symmetry": "B2", "area_percent_of_strongest": "<1", "kinetic_energy_and_motion": "O 69%, Ge 31%"}, {"frequency_cm-1": 553, "symmetry": "A1", "area_percent_of_strongest": 3, "kinetic_energy_and_motion": "O 56%, Ge 44%"}, {"frequency_cm-1": 566, "symmetry": "B2", "area_percent_of_strongest": 1, "kinetic_energy_and_motion": "O 62%, Ge 38%"}, {"frequency_cm-1": 581, "symmetry": "A2", "area_percent_of_strongest": 1, "kinetic_energy_and_motion": "O 67%, Ge 33%"}, {"frequency_cm-1": 581, "symmetry": "B1", "area_percent_of_strongest": "<1", "kinetic_energy_and_motion": "O 67%, Ge 33%"}, {"frequency_cm-1": 835, "symmetry": "A1", "area_percent_of_strongest": 1, "kinetic_energy_and_motion": "O 89%; stretches Ge–O"}, {"frequency_cm-1": 839, "symmetry": "B1", "area_percent_of_strongest": "<1", "kinetic_energy_and_motion": "O 89%; stretches Ge–O"}, {"frequency_cm-1": 853, "symmetry": "A2", "area_percent_of_strongest": "<1", "kinetic_energy_and_motion": "O 90%; stretches Ge–O"}, {"frequency_cm-1": 860, "symmetry": "A1", "area_percent_of_strongest": "<1", "kinetic_energy_and_motion": "O 90%; stretches Ge–O"}, {"frequency_cm-1": 861, "symmetry": "B2", "area_percent_of_strongest": "<1", "kinetic_energy_and_motion": "O 89%; stretches Ge–O"}, {"frequency_cm-1": 937, "symmetry": "B2", "area_percent_of_strongest": "<1", "kinetic_energy_and_motion": "O 100%; stretches Ge–O"}, {"frequency_cm-1": 941, "symmetry": "A2", "area_percent_of_strongest": "<1", "kinetic_energy_and_motion": "O 91%; stretches Ge–O"}, {"frequency_cm-1": 951, "symmetry": "B1", "area_percent_of_strongest": "<1", "kinetic_energy_and_motion": "O 91%; stretches Ge–O"}], "optical_modes_by_where_symmetry_allows_them": {"Raman": "9A2", "Raman and infrared": "8A1 + 8B1 + 8B2"}, "mean_electronic_permittivity": 2.69}, "measured": ["Measured on GeO2 (P42/mnm): electronic permittivity 4.4 (along c)."], "structure": {"cell": {"a": 5.147, "b": 7.116, "c": 5.051}, "sites": [["Ge", "4a", 0.0668, 0.1247, 0], ["O", "4a", 0.0287, 0.08, 0.3379], ["O", "4a", 0.1111, 0.674, 0.4196]], "relaxed_in": "r²SCAN", "starting_structure": "a calculated one from the Alexandria database"}, "ground_state": {"method": "r²SCAN", "program": "dft", "energy_above_hull_meV_per_atom": 73, "magnetic_order": "none"}, "notes_on_the_results": {"notes": ["In the vibration at 424 cm⁻¹, with the largest move of an atom taken as 0.1 Å, the first-order changes of length include +0.03 to +0.05 Å for Ge–O (1.74 to 1.75 Å long).", "For the three strongest lines, the sites with at least 15% of the kinetic energy are: O1 (55%) and O2 (44%) in the A1 line at 424 cm⁻¹; Ge (69%) and O2 (28%) in the A1 line at 98 cm⁻¹; O1 (55%) and O2 (41%) in the A2 line at 111 cm⁻¹. An element's sites are numbered in the structure's order.", "Polar modes are given at their transverse frequencies, with only the Raman area that is scattered within about 15 cm⁻¹ of those. Their longitudinal and oblique waves scatter at other frequencies, up to 965 cm⁻¹, and are left out of the lines, the total and the shares.", "The remaining notes are on the crystal's structure and ground state.", "The crystal lies 73 meV per atom above another structure of this formula, one from the Materials Project in space group P4_2/mnm."]}, "run_times": {"this_property": ["r²SCAN DFPT Γ-point phonons, permittivity and Born charges with their ground state (12 atoms, 72 k-points, further k-points of its own for the field's response): 45 s on 16 vCPUs (Intel Xeon).", "r²SCAN DFPT Raman tensors and χ⁽²⁾ with their ground state (12 atoms, 3×3×3 k-mesh, 75-point k-mesh for the density and further k-points of its own for the field's response): 51 s on 16 vCPUs (Intel Xeon).", "Together these used 26 vCPU-minutes."]}}